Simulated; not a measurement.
{"fragment": "cyclo[CH2CH2CH2CH2CH2]", "formula": "C5H10", "face": "Mo(111)", "about": "Part of a network of reactions for the thermal atomic layer deposition of Mo on itself. The slab was cut from the crystal at rev-vdW-DF2's lattice (a = 3.149 Å), and is 9.7 Å thick, with its lowest 50% of atoms held. In rev-vdW-DF2 its surface energy is 8% above that of the lowest face that was tried, (110). In rev-vdW-DF2's tests of this slab with Cl, CO and an adatom, a finer k-mesh than the energies' moved an energy of adsorption by up to 0.03 eV (1.5%), a wider cell (where the site was the same) by 0.010 eV (0.6%), and more held layers by 0.06 eV (3.7%), where the percentages are of those energies' mean size.", "method": "Plane-wave PAW DFT. rev-vdW-DF2 made the structures and vibrations, from starts that learned potentials proposed, and r²SCAN+rVV10, optB88-vdW and RPBE are single points on those structures. optB88-vdW is close kin to rev-vdW-DF2, so their agreement shows little, and RPBE has no dispersion, so it binds large fragments too weakly. A star marks what is adsorbed. Each fragment is alone in its cell on a clean face, where a film that grows is crowded and rough. Energies are electronic, with no zero-point energy unless they say so. The slab is Mo84, with its lowest 42 atoms held, in a cell of 1.20 nm² by 27.5 Å, with a dipole correction. Its k-mesh is 2×2 shifted for structures and 3×3 shifted for energies, which are extrapolated from a Gaussian smearing of 0.2 eV. Each energy had a search for lower electronic states. rev-vdW-DF2's also tested for a magnet, and the other methods have spin only where it found one. Free molecules and solids were relaxed in rev-vdW-DF2 too, in cells and meshes of their own, and each method has one cutoff for them and the slab. Atoms count as bonded within 1.22 times the sum of their covalent radii plus 0.1 Å, and hollows of different stacking aren't told apart. Wavenumbers are with the slab held still, so by the reduced mass the stretch of a bond to one of its atoms is too low, by up to about half where that atom is much the lighter.", "search": "The learned potential PET-MAD relaxed 112 starts, which were made by docking it at random sites. It then tried 96 changes to the lowest. Another learned potential relaxed 144 more starts. DFT relaxed 5 of the proposed structures.", "known_errors": ["Against 9 binding energies of H, O and small molecules on Ru, Rh and Ir, derived from measurements, the mean absolute error was 0.33 eV (29% of the mean size) in rev-vdW-DF2, 0.49 (43%) in r²SCAN+rVV10, 0.33 (29%) in optB88-vdW and 0.29 (25%) in RPBE. In rev-vdW-DF2, all of them were too strong. RPBE's error is mostly that of NH₃ and two alkanes, which it binds too weakly or not at all. In rev-vdW-DF2, 7 differences between them of over 0.2 eV (0.61 on average) were 25% off, and 100% had the right sign. So rev-vdW-DF2 missed our pass mark (0.2 eV and 25%, with differences under 50% off and 85% right in sign). Trends between faces are barely tested. No measured case had a halogen, a precursor or a large ligand, or was on Mo or a compound.", "A random 75 early fragments were searched again, about three times as hard and from another seed. In rev-vdW-DF2 that found a state over 0.1 eV lower (3% of a mean formation energy) in 6 of them, by at most 0.8 eV. The larger ones among them had had about 50 to 65 starts on PET-MAD, where later ones have 112."], "adsorption_energy_eV": {"reaction": "cyclo[CH2CH2CH2CH2CH2](g) → cyclo[CH2CH2CH2CH2CH2]*", "rev-vdW-DF2": -0.53, "r²SCAN+rVV10": -0.65, "optB88-vdW": -0.61, "RPBE": 0.23, "range": "0.88 eV, 174% of their mean size (0.12 eV without RPBE)", "signs": "differ, but only by RPBE's"}, "formation_energy_eV": {"reaction": "5 CH4(g) → cyclo[CH2CH2CH2CH2CH2]* + 5 H2(g)", "rev-vdW-DF2": 2.93, "r²SCAN+rVV10": 3.28, "optB88-vdW": 2.87, "RPBE": 4.33, "range": "1.46 eV, 44% of their mean size (0.41 eV without RPBE)", "signs": "agree"}, "desorption": {"about": "Whole, by detailed balance with an ideal gas, assuming that every collision sticks with no barrier, on 15 sites a nm². It may react sooner. The adsorbate's atoms vibrate harmonically on a rigid slab, with imaginary modes and those under 50 cm⁻¹ raised to that, which understates the entropy of what is loosely bound.", "°C": [200, 300, 400], "rev-vdW-DF2_zero_point_change_on_adsorbing_eV": -0.05, "free_energy_of_adsorption_at_10_Pa_eV": {"rev-vdW-DF2": [0.57, 0.8, 1.02], "r²SCAN+rVV10": [0.45, 0.68, 0.91], "optB88-vdW": [0.49, 0.72, 0.94]}, "log10_rate_constant_per_s": {"rev-vdW-DF2": [10.1, 11.0, 11.6], "r²SCAN+rVV10": [8.8, 9.9, 10.7], "optB88-vdW": [9.2, 10.3, 11.0], "range": [1.3, 1.1, 0.9]}, "unbound_at_this_structure_or_too_weakly_bound_for_a_rate_in": ["RPBE"]}, "in_rev-vdW-DF2": {"bonded": "no bond to the slab", "bonds_to_the_slab_Å": "none, and the nearest contact is 2.30 Å", "own_bonds_Å": {"C1–C4": 1.53, "C4–C7": 1.54, "C7–C10": 1.55, "C1–C13": 1.53, "C10–C13": 1.54}, "bader_charge_e": -0.1, "bader_charges_e": {"C1": 0.03, "C4": 0.04, "C7": 0.03, "C10": 0.03, "C13": 0.04}, "work_function_eV": {"clean": 4.27, "with_it": 3.83}, "largest_move_of_a_slab_atom_Å": 0.02, "wavenumbers_cm-1": "32 48 53 58 69 84 91 263 541 601 730 793 848 875 881 894 917 968 1011 1032 1140 1145 1176 1179 1198 1233 1254 1266 1287 1301 1383 1386 1403 1426 1441 2698 2728 2748 2929 2937 2972 2973 2987 2995 3002", "structure_Å": "C1 0.00 0.00 3.10; H2 0.02 -0.06 1.98; H3 0.99 -0.28 3.48; C4 -1.14 -0.91 3.57; H5 -1.13 -1.89 3.08; H6 -1.05 -1.08 4.66; C7 -2.41 -0.10 3.25; H8 -3.22 -0.27 3.97; H9 -2.82 -0.39 2.26; C10 -1.97 1.39 3.19; H11 -2.14 1.76 2.15; H12 -2.56 2.04 3.84; C13 -0.46 1.40 3.50; H14 0.07 2.20 2.96; H15 -0.30 1.55 4.58"}, "run_times": ["a search for a fragment's poses with the learned potential PET-MAD (99 atoms): 580 s on 16 vCPUs (AMD EPYC).", "relaxations with a learned potential, and not DFT (99 atoms): 23 s on one shared H100.", "rev-vdW-DF2 relaxation of a slab, 6 runs (84 to 99 atoms): 71 to 1,493 s each on 16 vCPUs (AMD EPYC, Intel Xeon).", "rev-vdW-DF2 single point on a slab, with a search for lower electronic states, 3 runs (84 to 99 atoms): 73 to 595 s each on 16 vCPUs (AMD EPYC, Intel Xeon).", "r²SCAN+rVV10 single point on a slab, with a search for lower electronic states, 2 runs (84 to 99 atoms): 220 to 293 s each on 16 vCPUs (AMD EPYC).", "optB88-vdW single point on a slab, with a search for lower electronic states, 2 runs (84 to 99 atoms): 70 to 144 s each on 16 vCPUs (AMD EPYC).", "RPBE single point on a slab, with a search for lower electronic states, 2 runs (84 to 99 atoms): 80 to 140 s each on 16 vCPUs (AMD EPYC, Intel Xeon).", "rev-vdW-DF2 force constants of an adsorbate by finite differences in the DFT code, 3 runs (99 atoms): 1,061 to 2,564 s each on 16 vCPUs (Intel Xeon)."]}